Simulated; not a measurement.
{"property": "hyperfine couplings of a paramagnetic defect, as ESR and ENDOR would see them", "host": "diamond", "formula": "C", "defect": "an interstitial N", "symbol": "N_i", "charge": 0, "spin_S": "1/2", "method": "Every coupling is calculated by DFT, and not measured, in the plane-wave PAW program VASP 6.6.1 (a patched build), with the tensors as in Szász, Hornos, Marsman and Gali (Phys. Rev. B 88, 075202). Each is under its method's name: the screened hybrid HSE06; DD-PBE0, an unscreened hybrid with a share of 1/ε∞ = 0.173 of exact exchange (with ε∞ from r²SCAN in our DFT code); the meta-GGA r²SCAN; or the GGA PBEsol. With less exact exchange a trapped carrier tends to spread further. The cell has 216 sites, on r²SCAN's lattice from our DFT code, with the Γ point alone, a cutoff of 400 eV and the PAW files C and N. The starting structure and the spin came from an earlier search over sites, shapes and spins, in r²SCAN and HSE06 in our DFT code. HSE06 relaxed it at that spin, aiming at forces under 0.05 eV/Å. Each method was then made self-consistent at that one structure and spin, from HSE06's orbitals. The contact term includes VASP's perturbative term for the core's polarisation at C and N, which VASP finds with a GGA's potential in every method. The calculation is scalar-relativistic, with no spin–orbit coupling, and so has no g shift and no orbital term. It has no vibrations either. Nuclear spins, moments and abundances are from EasySpin's table, after Stone (IAEA INDC(NDS)-0658 and 0650).", "lab_check": "For nuclei other than transition-metal guests' own, the method passed its check against 73 measured couplings of 45 centres: HSE06's median error in a coupling's size was 7%, with 65 within 30%. DD-PBE0's was 7%, r²SCAN's 10% and PBEsol's 19%. HSE06's median error in 16 measured quadrupole couplings' sizes was 8%, and 58 of 71 centres had the point group of their source's model. Signs weren't checked, and many of the measured values were read from abstracts or from others' tables. Another 8 measured centres have no finished calculation.", "known_error": "In tests in HSE06 on a few centres, the largest coupling of the atom with the most spin changed by up to 7% in a cell twice as large (5 centres, in SiC, AlN, Si₃N₄ and HfO₂), by up to 3% with a higher cutoff and finer grids (9 centres), and by under 1% when relaxed further (10). In the first two of those tests, weaker couplings changed by up to 11% and 6%. All of those were at the Γ point. For five more centres in smaller cells of InGaZnO₄, In₂O₃ and ZnO, three of them at a mean-value point, the higher cutoff and finer grids changed none by over 4%. In narrower gaps the spin reaches further, and the errors are larger: for Se⁺ in Si, in PBEsol, 512 sites on a mesh changed the nearest Si's coupling by about 20%, and a weaker one by over a factor of two. Each PAW file was tested on a few small radicals or free ions, against all-electron X2C in PySCF in the same functional, with the coupling's operator by our own code. Each isotope below has VASP's error in a for the worst test with s-like spin, and for the worst with pure p or d spin, whose a comes from polarisation alone, where there was such a test. Those errors are percentages of the all-electron HSE06 value, and a positive one lies on the side away from zero. With p or d spin, much of r²SCAN's and PBEsol's difference from HSE06 in a is this error in the core's treatment, so b and the atoms' spins compare the functionals more fairly. The field gradients weren't tested in that way. Quadrupole couplings of B, Zn, Ga, Ge and In may be somewhat off. Searching 47 defects again, with three times the random moves, found a state that was over 0.1 eV lower at 5 of their 154 stable charges (3%), all in oxides.", "definitions": "Couplings are for H = S·A·I, with the state's whole spin S, and include the sign of the isotope's magnetic moment. The isotropic part a is the contact term. The axial part b is half of the dipolar principal value of largest size, so an axial tensor has a + 2b along its axis and a − b across it. At g = 2, 28.0 MHz splits a line by 1 mT. Vzz is the electric field gradient's principal value of largest size, and η is |Vxx − Vyy|/|Vzz|. In the methods other than HSE06, b and Vzz are from the principal values whose axes lie nearest to HSE06's. An atom's spin is the net spin, in electrons, of all the space that is nearer to it than to any other atom, so a vacancy's is shared among its neighbours. The parts by angular momentum are those within its PAW sphere, which misses much of a diffuse orbital and can take in some of a neighbour's. Places are in Å from the defect's middle. They and the axes are in the Cartesian frame of the primitive cell below. A small v is a vacancy.", "structure_in_HSE06": {"in_words": "One N lies 0.66 Å from a 4-fold site of C, with 3 C at 1.27 to 1.38 Å. Of the host's other atoms, these have drawn apart: C–C from 1.54 to 2.17 Å and C–C from 1.54 to 2.17 Å.", "atoms_as_element_x_y_z_spin": ["N 0.00 0.00 0.00 0.01", "C 0.00 -1.27 0.00 0.68", "C -0.92 0.47 -0.92 0.04", "C 0.92 0.47 0.92 0.04"]}, "spin_on_all_atoms_by_element": {"HSE06": {"C": 0.99, "N": 0.01}, "DD-PBE0": {"C": 0.99, "N": 0.01}, "r²SCAN": {"C": 0.99, "N": 0.01}, "PBEsol": {"C": 0.99, "N": 0.01}}, "isotopes": {"¹⁴N": {"I": "1", "γ/2π_MHz/T": 3.078, "Q_barn": 0.02044, "natural_abundance_percent": 99.632, "tests_on_radicals": {"with s-like spin": {"all_electron_a_in_HSE06_MHz": 127, "VASP's_error_percent": {"HSE06": 2, "r²SCAN": 13, "PBEsol": 5}}, "with pure p spin": {"all_electron_a_in_HSE06_MHz": 26.2, "VASP's_error_percent": {"HSE06": 6, "r²SCAN": 67, "PBEsol": 22}}, "VASP's_error_in_b_in_HSE06_percent": 3}}, "¹³C": {"I": "1/2", "γ/2π_MHz/T": 10.708, "natural_abundance_percent": 1.07, "tests_on_radicals": {"with s-like spin": {"all_electron_a_in_HSE06_MHz": 288, "VASP's_error_percent": {"HSE06": 1, "r²SCAN": 9, "PBEsol": 5}}, "with pure p spin": {"all_electron_a_in_HSE06_MHz": 83.2, "VASP's_error_percent": {"HSE06": 5, "r²SCAN": 40, "PBEsol": 19}}, "VASP's_error_in_b_in_HSE06_percent": 3}}}, "about_the_shells": "No symmetry was imposed on the runs. The approximate point group has those of the crystal's operations that keep the nearby atoms within 0.07 Å (0.2 Å in a flexible network, if its bonds match), and the main spins and their couplings within 15%, in HSE06 or on a mesh if one was run. Spins and tensors are averaged over it, since the supercell and its k-point often have less symmetry than the defect. Where they split like nuclei by more than that, the group found is too low. A shell is the nuclei of one element that lie about as far from the defect's middle and whose principal values match within about 5% of the largest, by symmetry or by chance. Its values are their mean, and its place, neighbours and axis are those of one of them. Only the defect's own atoms, those with the most spin and the most strongly coupled are given, and none that lies nearly as close to the defect's image in the next cell. The values are for one frozen structure, whose spin can be gathered on fewer atoms than ESR finds. A real centre that hops or tunnels between like distortions shows their average, and one on another of the host's sites may differ.", "approximate_point_group": "C2v", "shells": [{"nucleus": "¹⁴N", "count": 1, "role": "the defect's own", "place_Å": "0.00 0.00 0.00", "from_the_nearest_atom_with_the_most_spin_Å": 1.27, "neighbours": "3 C at 1.27 to 1.38 Å", "spin_on_each_atom": {"HSE06": 0.008, "DD-PBE0": 0.009, "r²SCAN": 0.006, "PBEsol": 0.013}, "spin_in_its_sphere_in_HSE06": {"s": -0.004, "p": -0.01}, "isotropic_a_MHz": {"HSE06": -10.1, "DD-PBE0": -9.36, "r²SCAN": -8.08, "PBEsol": -7.85}, "core's_part_of_a_in_HSE06_MHz": 0.62, "axial_b_MHz": {"HSE06": 0.76, "DD-PBE0": 0.75, "r²SCAN": 0.61, "PBEsol": 0.76}, "principal_values_in_HSE06_MHz": [-11.4, -10.3, -8.55], "axis_of_b_in_HSE06": "0.71 0.00 0.71", "quadrupole_coupling_eQVzz/h_MHz": {"HSE06": -7.22, "DD-PBE0": -7.19, "r²SCAN": -7.26, "PBEsol": -6.8}, "η_in_HSE06": 0.38}, {"nucleus": "¹³C", "count": 1, "role": "the one with the most spin in HSE06", "place_Å": "0.00 -1.27 0.00", "neighbours": "1 N at 1.27 Å and 2 C at 1.42 Å", "spin_on_each_atom": {"HSE06": 0.681, "DD-PBE0": 0.67, "r²SCAN": 0.685, "PBEsol": 0.624}, "spin_in_its_sphere_in_HSE06": {"s": 0.027, "p": 0.444}, "isotropic_a_MHz": {"HSE06": 91.5, "DD-PBE0": 82.2, "r²SCAN": 141, "PBEsol": 55.9}, "core's_part_of_a_in_HSE06_MHz": -99.1, "axial_b_MHz": {"HSE06": 83.2, "DD-PBE0": 82.5, "r²SCAN": 86.0, "PBEsol": 76.9}, "principal_values_in_HSE06_MHz": [258, 8.69, 7.96], "axis_of_b_in_HSE06": "0.71 0.00 0.71"}, {"nucleus": "¹³C", "count": 2, "place_Å": "-0.92 0.47 -0.92", "from_the_nearest_atom_with_the_most_spin_Å": 2.17, "neighbours": "1 N at 1.38 Å and 3 C at 1.49 to 1.60 Å", "spin_on_each_atom": {"HSE06": 0.036, "DD-PBE0": 0.036, "r²SCAN": 0.037, "PBEsol": 0.036}, "spin_in_its_sphere_in_HSE06": {"s": 0.008, "p": 0.022}, "isotropic_a_MHz": {"HSE06": 59.0, "DD-PBE0": 58.9, "r²SCAN": 63.3, "PBEsol": 59.8}, "core's_part_of_a_in_HSE06_MHz": -3.48, "axial_b_MHz": {"HSE06": 5.16, "DD-PBE0": 5.14, "r²SCAN": 5.27, "PBEsol": 5.0}, "principal_values_in_HSE06_MHz": [69.4, 54.6, 53.2], "axis_of_b_in_HSE06": "-0.42 0.80 -0.42"}, {"nucleus": "¹³C", "count": 4, "place_Å": "1.83 -2.53 -0.01", "from_the_nearest_atom_with_the_most_spin_Å": 2.22, "neighbours": "4 C at 1.50 to 1.55 Å", "spin_on_each_atom": {"HSE06": 0.031, "DD-PBE0": 0.031, "r²SCAN": 0.031, "PBEsol": 0.032}, "spin_in_its_sphere_in_HSE06": {"s": 0.005, "p": 0.016}, "isotropic_a_MHz": {"HSE06": 37.8, "DD-PBE0": 37.1, "r²SCAN": 40.2, "PBEsol": 35.2}, "core's_part_of_a_in_HSE06_MHz": -2.69, "axial_b_MHz": {"HSE06": 3.73, "DD-PBE0": 3.72, "r²SCAN": 3.81, "PBEsol": 3.67}, "principal_values_in_HSE06_MHz": [45.3, 34.4, 33.8], "axis_of_b_in_HSE06": "0.64 -0.62 0.46"}, {"nucleus": "¹³C", "count": 2, "place_Å": "0.94 -1.77 -0.94", "from_the_nearest_atom_with_the_most_spin_Å": 1.42, "neighbours": "4 C at 1.42 to 1.58 Å", "spin_on_each_atom": {"HSE06": -0.003, "DD-PBE0": -0.001, "r²SCAN": -0.008, "PBEsol": 0.007}, "spin_in_its_sphere_in_HSE06": {"s": -0.004, "p": -0.018}, "isotropic_a_MHz": {"HSE06": -26.2, "DD-PBE0": -24.2, "r²SCAN": -26.9, "PBEsol": -18.8}, "core's_part_of_a_in_HSE06_MHz": 3.53, "axial_b_MHz": {"HSE06": -1.41, "DD-PBE0": -1.43, "r²SCAN": -1.34, "PBEsol": -1.6}, "principal_values_in_HSE06_MHz": [-29.0, -25.8, -23.7], "axis_of_b_in_HSE06": "0.01 1.00 -0.01"}, {"nucleus": "¹³C", "count": 2, "place_Å": "0.90 -3.39 0.90", "from_the_nearest_atom_with_the_most_spin_Å": 2.47, "neighbours": "4 C at 1.52 to 1.55 Å", "spin_on_each_atom": {"HSE06": 0.002, "DD-PBE0": 0.003, "r²SCAN": 0.002, "PBEsol": 0.003}, "spin_in_its_sphere_in_HSE06": {"s": 0.001}, "isotropic_a_MHz": {"HSE06": 10.1, "DD-PBE0": 10.6, "r²SCAN": 10.1, "PBEsol": 12.9}, "core's_part_of_a_in_HSE06_MHz": 0.25, "axial_b_MHz": {"HSE06": 1.15, "DD-PBE0": 1.13, "r²SCAN": 1.17, "PBEsol": 1.07}, "principal_values_in_HSE06_MHz": [12.4, 8.98, 8.88], "axis_of_b_in_HSE06": "-0.28 0.92 -0.28"}, {"nucleus": "¹³C", "count": 4, "place_Å": "0.89 -3.38 -2.71", "from_the_nearest_atom_with_the_most_spin_Å": 3.54, "neighbours": "4 C at 1.50 to 1.55 Å", "spin_on_each_atom": {"HSE06": 0.008, "DD-PBE0": 0.008, "r²SCAN": 0.009, "PBEsol": 0.009}, "spin_in_its_sphere_in_HSE06": {"s": 0.001, "p": 0.004}, "isotropic_a_MHz": {"HSE06": 9.62, "DD-PBE0": 9.73, "r²SCAN": 10.6, "PBEsol": 10.4}, "core's_part_of_a_in_HSE06_MHz": -0.73, "axial_b_MHz": {"HSE06": 1.2, "DD-PBE0": 1.21, "r²SCAN": 1.26, "PBEsol": 1.21}, "principal_values_in_HSE06_MHz": [12.0, 8.48, 8.35], "axis_of_b_in_HSE06": "-0.47 0.57 0.67"}, {"nucleus": "¹³C", "count": 2, "place_Å": "-1.74 -0.64 -1.74", "from_the_nearest_atom_with_the_most_spin_Å": 2.54, "neighbours": "4 C at 1.56 to 1.60 Å", "spin_on_each_atom": {"HSE06": 0.008, "DD-PBE0": 0.008, "r²SCAN": 0.007, "PBEsol": 0.01}, "spin_in_its_sphere_in_HSE06": {"s": 0.001}, "isotropic_a_MHz": {"HSE06": 9.11, "DD-PBE0": 9.39, "r²SCAN": 10.2, "PBEsol": 10.3}, "core's_part_of_a_in_HSE06_MHz": 0.36, "axial_b_MHz": {"HSE06": 0.99, "DD-PBE0": 0.99, "r²SCAN": 0.94, "PBEsol": 0.99}, "principal_values_in_HSE06_MHz": [11.1, 8.32, 7.91], "axis_of_b_in_HSE06": "0.70 -0.08 0.70"}], "agreement_between_methods": {"about": "Each is against HSE06. The overlap is 1 − Σ|s − s′|/Σ(|s| + |s′|) over all atoms, and is 1 where their spins are the same. The counts and the mean are over the shells above that have a principal value of 5 MHz or more in HSE06, and the mean is of the changes' sizes, in the principal value whose axis lies nearest to that of HSE06's largest.", "DD-PBE0": {"overlap_of_the_atoms'_spins": 0.99, "shells_with_the_same_sign_of_a": "8 of 8", "same_strongest_shell": true, "mean_change_in_the_largest_principal_value_percent": 3}, "r²SCAN": {"overlap_of_the_atoms'_spins": 0.98, "shells_with_the_same_sign_of_a": "8 of 8", "same_strongest_shell": true, "mean_change_in_the_largest_principal_value_percent": 9}, "PBEsol": {"overlap_of_the_atoms'_spins": 0.94, "shells_with_the_same_sign_of_a": "8 of 8", "same_strongest_shell": true, "mean_change_in_the_largest_principal_value_percent": 13}}, "host_crystal": {"space_group": "Fd-3m", "primitive_cell_Å": ["0.0000 1.7799 -1.7799", "-1.7799 -1.7799 0.0000", "0.0000 1.7799 1.7799"], "supercell_matrix": [[-3, 0, 3], [-3, 0, -3], [-3, -6, -3]], "nearest_image_Å": 10.7}, "run_times": ["a rough start in PBEsol or PBEsol+U, an HSE06 relaxation, and the couplings in HSE06 and then in the three other methods, in VASP (217 atoms): 2,454 s on 16 vCPUs (AMD EPYC)."]}